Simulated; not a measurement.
{"formula": "SrCuScTe3", "space_group": "P2_1/m", "property": "band gap", "method": {"name": "HSE06, without phonons or spin–orbit coupling, but for the values that name the coupling", "program": "dft", "known_error": "In our tests on 80 compounds of Cu or Ag, HSE06 missed the measured gap by 0.35 eV on average, and was usually too narrow."}, "notes": ["The change that spin–orbit coupling makes to the gap is from HSE06 made self-consistent with it."], "structure": {"cell": {"a": 8.758, "b": 4.228, "c": 9.544, "beta": 104.71}, "sites": [["Sr", "2e", 0.1927, 0.25, 0.2511], ["Cu", "2e", 0.0728, 0.25, 0.5781], ["Sc", "2e", 0.6751, 0.25, 0.1606], ["Te", "2e", 0.1039, 0.25, 0.8647], ["Te", "2e", 0.5575, 0.25, 0.8408], ["Te", "2e", 0.7626, 0.25, 0.472]], "relaxed_in": "r²SCAN+rVV10", "starting_structure": "a calculated one from the Alexandria database"}, "values": {"band_gap_eV": 0.84, "gap_type": "direct", "valence_top_at": "Γ", "conduction_bottom_at": "Γ", "least_direct_gap_eV": 0.84, "band_gap_with_spin_orbit_eV": 0.68, "least_direct_gap_with_spin_orbit_eV": 0.68}, "ground_state": {"method": "r²SCAN+rVV10", "program": "dft", "energy_above_hull_meV_per_atom": 0, "band_gap_eV": 0.36, "band_gap_with_spin_orbit_eV": 0.26, "magnetic_order": "none"}, "notes_on_the_results": {"notes": ["The coupling changes the ground state's gap by at most a third, and on average narrows its direct gaps by under a third of the least one, so the bands are taken not to be inverted by it."]}, "run_times": {"this_property": ["HSE06 single point with band energies, 3 runs (12 atoms): from 19 s (12 k-points, bands at 4 k-points) to 31 s (48 k-points, bands at 3 k-points) on 16 vCPUs (AMD EPYC), summing to 72 s.", "HSE06 single point, 3 runs (12 atoms): from 12 s (12 k-points) to 24 s (30 k-points) on 16 vCPUs (AMD EPYC), summing to 58 s.", "HSE06+SOC single point with band energies, 2 runs (12 atoms, 30 k-points): 2.0 min (bands at 1 k-point) and 2.5 min (bands at 6 k-points) on 32 vCPUs.", "Together these used 3.0 vCPU-hours."]}}